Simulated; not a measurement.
{"formula": "HoPO4", "space_group": "I4_1/amd", "property": "relaxed structure and ground state", "method": {"name": "PBE0", "program": "our DFT code", "in_general": "The crystal is relaxed with density functional theory in our DFT code, a plane-wave PAW code, using PBE0, a hybrid functional with a quarter of exact exchange, with spin. DFT starts from a learned potential's guess (PET-MAD or PET-OMat) where that lies near the starting structure, and from the starting structure too where the guess goes far. A few collinear magnetic orders are tried wherever a moment survives, and the relaxation keeps the starting symmetry unless such an order lowers it. All this is at 0 K, for perfectly ordered crystals, without zero-point energy, spin–orbit coupling, a Hubbard U or long-range dispersion forces. Here r²SCAN relaxes each crystal first and searches its magnetic orders. PBE0 then relaxes it again on a coarser k-mesh, and its energy is corrected to the usual mesh by the change that r²SCAN shows between the two. In HSE06, where we tested it, that leaves an error of about 2 meV per atom in an insulator, and up to 20 in a metal. Where both functionals give a crystal no moments and a gap of over 0.15 eV, and r²SCAN shows that the coarser mesh displaces its structure, that is corrected in the same way.", "caveats": ["Holding 4f in the core can leave false steps in formation energy against La and Lu, which keep it in the valence. We haven't measured them in PBE0. A frozen 4f shell overstates the lanthanides' contraction. In our r²SCAN tests against measured cells, insulators' volumes were typically 2% too large with Pr or Nd and 1 to 2% too small with Dy to Tm, against 0.5% too large with Y, La or Lu.", "Our PAW files hold the 4f electrons of Ho in the core, as those of a trivalent ion, so its 4f moments and levels are left out unless a method treats that shell by name."]}, "notes": ["Ho is calculated as trivalent, with its 4f electrons held in the core, so their moment and levels are left out. Its PAW file is pslibrary's, regenerated by Quantum ESPRESSO 7.5's atomic code with an added f projector that was set by agreement with VASP.", "Holding 4f in the core can leave false steps in formation energy against La and Lu, which keep it in the valence. We haven't measured them in PBE0. A frozen 4f shell overstates the lanthanides' contraction. In our r²SCAN tests against measured cells, insulators' volumes were typically 2% too large with Pr or Nd and 1 to 2% too small with Dy to Tm, against 0.5% too large with Y, La or Lu."], "structure": {"origin_choice": 2, "cell": {"a": 6.879, "c": 5.984}, "sites": [["Ho", "4a", 0, 0.75, 0.125], ["P", "4b", 0, 0.25, 0.375], ["O", "16h", 0, 0.0754, 0.2145]], "relaxed_in": "PBE0", "starting_structure": "a measured one from the Crystallography Open Database", "before_relaxation": {"space_group": "I4_1/amd", "origin_choice": 2, "cell": {"a": 6.877, "c": 6.018}, "sites": [["Ho", "4a", 0, 0.75, 0.125], ["P", "4b", 0, 0.25, 0.375], ["O", "16h", 0, 0.0757, 0.2165]]}}, "values": {"volume_Å3_per_atom": 11.8, "density_g_per_cm3": 6.1, "band_gap_eV": 8.81, "least_direct_gap_eV": 8.81, "magnetic_order_without_4f_moments": "none"}, "measured": ["Measured at an unlisted temperature: a = 6.877 Å and c = 6.018 Å (Ni et al., American Mineralogist 80, 21, 1995; COD 9001657). The relaxed volume is 0.5% smaller. In the measured cell, the relaxed fractional coordinates put every atom within 0.02 Å of its measured place."], "notes_on_the_results": {"notes": ["Relaxed HoPO₄: space group I4_1/amd, 12 atoms in the primitive cell, 11.80 Å³ per atom, 6.10 g/cm³", "Neighbours: Ho has 8 O (4 at 2.30 and 4 at 2.36 Å) [distorted HoO₈ triangular dodecahedron]. P has 4 O at 1.54 Å. O has 1 P at 1.54 Å and 2 Ho at 2.30 and 2.36 Å. The shortest Ho–Ho distance is 3.75 Å.", "Formation energy: −3.212 eV per atom, from hcp Ho (space group P6_3/mmc, with weak ferrimagnetic 5d moments in PBE0), black P (space group Cmce; measured enthalpies start from red P or else from white P, which lies higher) and O₂ molecules.", "Magnetism: no moments. Ho's 4f moment is left out, since its 4f electrons are held in the core.", "r²SCAN had relaxed the crystal to 11.76 Å³ per atom.", "Band gap (PBE0): 8.81 eV, direct, at Γ. On this structure r²SCAN's gap is 6.86 eV, from Γ to a point near k = (0.34, 0.34, 0), and its least direct gap is 6.91 eV. Here k is in the reciprocal axes of the conventional cell."]}, "run_times": {"this_calculation": ["Our DFT code, r²SCAN single point, 4 runs (12 atoms): from 5 s (3×3×3 k-mesh) to 20 s (4×4×4 k-mesh, spin-polarised) on 4 vCPUs (Intel Xeon), summing to 51 s.", "Our DFT code, r²SCAN relaxation (12 atoms, 4×4×4 k-mesh, 6 steps): 21 s on 4 vCPUs (Intel Xeon).", "Our DFT code, PBE0 relaxation (12 atoms, 3×3×3 k-mesh, 5 steps): 30 s on 16 vCPUs (AMD EPYC).", "Our DFT code, r²SCAN single point with band energies, 2 runs (12 atoms, 4×4×4 k-mesh): 8 s (bands at 10 k-points) and 22 s (bands at 51 k-points) on 4 vCPUs (Intel Xeon).", "Our DFT code, PBE0 single point with band energies (12 atoms, 32 k-points, bands at 1 k-point): 25 s on 16 vCPUs (Intel Xeon).", "Together these used 21 vCPU-minutes."]}}